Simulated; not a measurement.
{"title": "La dissolved in Ru₂Al₃", "series": ["Guests in Ru₂Al₃, on the Al site", "Guests in Ru₂Al₃, on the Ru site", "La in intermetallic compounds, on a host atom's site"], "method": "Plane-wave PAW DFT in our DFT code, in a neutral periodic cell of the ideal crystal, of fixed size, at 0 K, with no zero-point energy or spin–orbit coupling. The learned potential PET-MAD-S 1.6 proposed starting structures, and gives none of the values. r²SCAN relaxed them with quicker settings: a 2×2×2 k-mesh, a smearing of 0.2 eV, coarser grids, larger cores for a host's late metals, and plane waves that fade out around 390 eV. r²SCAN's energies are single points at those structures, on a 5×5×5 mesh (interpolated from a coarser one) with that cutoff at 450 eV and a search for lower electronic and magnetic states, and are extrapolated from a smearing of 0.1 eV to none. PBEsol, RPBE and optB86b-vdW gave single points on the coarse mesh, with spin only where r²SCAN has moments and with those structures stretched to each one's own lattice, and take r²SCAN's correction for the mesh.", "definitions": "A solution energy is that of putting one guest atom in the crystal, and is positive where that costs energy. The guest comes from double hexagonal close-packed La. A removed host atom goes to a reservoir at either of two limits. Each is where the host meets that pure element (hexagonal close-packed Ru; face-centred cubic Al) or, if that comes first, where the other element's vacancies cost nothing. Each method has its own limits, which are named as in r²SCAN. These are outer bounds, which ignore antisites, the host's other compounds and any that the guest would form. A relaxation volume is by how much the defect would swell the crystal at a fixed shape (which the bulk modulus also assumes), from the cell's pressure. The strain energy is roughly what that swelling would take off the solution energy, and hasn't been taken off. A route's highest saddle includes the making of any vacancy, and so is its activation energy in equilibrium, along its easiest direction. Routes and sites that aren't listed aren't compared, and may be lower.", "known_errors": "These solution energies haven't been checked against measurements. In compounds, activation energies were on average 51% off the measured ones, and 9 of 10 were too high. That misses our mark for the values. In tests, a final mesh 1.6 times as dense moved 9 solution energies by 0.03 eV on average (0.9% of their size, and 0.06 eV at most). Cells of twice the size moved 15 solution energies by 0.05 eV on average (1.4% of their size, and 0.19 eV at most). VASP in our DFT code's place moved 9 solution energies by 0.01 eV on average (0.3% of their size, and 0.03 eV at most).", "doubts": ["Some of these results are doubtful; see the notes after them."], "host": {"name": "Ru₂Al₃", "structure": "Os₂Al₃ type", "space_group": "I4/mmm (139)", "r²SCAN lattice constants, Å": [3.077, 3.077, 14.287], "r²SCAN bulk modulus, GPa": 194, "supercell": "125 sites, at least 13.01 Å from their images", "formation energy, eV per atom": {"r²SCAN": -0.77, "PBEsol": -0.67, "RPBE": -0.67, "optB86b-vdW": -0.67}, "r²SCAN mean Bader charges, e": {"Ru": -2.96, "Al": 1.98}, "r²SCAN chemical potentials, in eV from the pure elements'": {"Ru-rich": {"Ru": 0.0, "Al": -1.28}, "Al-rich": {"Ru": -1.91, "Al": 0.0}}}, "sites": {"on the Ru site": {"solution energy, eV": {"against pure Ru": {"r²SCAN": 4.71, "PBEsol": 4.13, "RPBE": 4.2, "optB86b-vdW": 4.17}, "Ru-rich": {"r²SCAN": 4.71, "PBEsol": 4.13, "RPBE": 4.2, "optB86b-vdW": 4.17}, "Al-rich": {"r²SCAN": 2.79, "PBEsol": 2.45, "RPBE": 2.52, "optB86b-vdW": 2.5}}, "agreement": "r²SCAN, PBEsol, RPBE and optB86b-vdW put its value against pure Ru from 4.13 to 4.71 eV, a spread of 12% of r²SCAN's value.", "in r²SCAN": {"guest's nearest atoms' distances, Å": {"Ru": [2.68, 3.03, 3.03, 3.03, 3.03], "Al": [2.83, 2.83, 2.83, 2.83, 2.88, 2.88, 2.88, 2.88, 3.23]}, "guest's Bader charge, e": 0.61, "guest's Bader volume, Å³": 19.1, "guest's moment, μB": 0.0, "relaxation volume, Å³": 21.1, "those distances in the perfect crystal, Å": {"Al": [2.51, 2.51, 2.51, 2.51, 2.65, 2.65, 2.65, 2.65, 2.86], "Ru": [3.02, 3.08, 3.08, 3.08, 3.08]}, "guest's distance from the site, Å": 0.3, "largest move of a host atom, Å": 0.34, "strain energy of the fixed cell, eV": 0.16, "atoms around the guest (x y z from it, Å)": "Ru 0.00 0.00 -2.68; Al 1.76 -1.76 -1.34; Al -1.76 1.76 -1.34; Al -1.76 -1.76 -1.34; Al 1.76 1.76 -1.34; Al 1.65 -1.65 1.69; Al 1.65 1.65 1.69; Al -1.65 -1.65 1.69; Al -1.65 1.65 1.69; Ru 3.02 0.00 0.30; Ru -3.02 0.00 0.30; Ru 0.00 -3.02 0.30; Ru 0.00 3.02 0.30; Al 0.00 0.00 3.23"}}, "on the Al site": {"solution energy, eV": {"against pure Al": {"r²SCAN": 3.52, "PBEsol": 3.0, "RPBE": 3.09, "optB86b-vdW": 2.97}, "Ru-rich": {"r²SCAN": 2.24, "PBEsol": 1.89, "RPBE": 1.96, "optB86b-vdW": 1.86}, "Al-rich": {"r²SCAN": 3.52, "PBEsol": 3.0, "RPBE": 3.09, "optB86b-vdW": 2.97}}, "agreement": "r²SCAN, PBEsol, RPBE and optB86b-vdW put its value against pure Al from 2.97 to 3.52 eV, a spread of 16% of r²SCAN's value.", "in r²SCAN": {"guest's nearest atoms' distances, Å": {"Ru": [2.74, 2.74, 2.74, 2.74, 2.74, 2.74, 2.74, 2.74], "Al": [2.93, 2.93, 3.17, 3.17, 3.17, 3.17]}, "guest's Bader charge, e": 0.92, "guest's Bader volume, Å³": 16.3, "guest's moment, μB": 0.0, "relaxation volume, Å³": 17.2, "those distances in the perfect crystal, Å": {"Ru": [2.65, 2.65, 2.65, 2.65, 2.65, 2.65, 2.65, 2.65], "Al": [2.77, 2.77, 3.08, 3.08, 3.08, 3.08]}, "guest's distance from the site, Å": 0.0, "largest move of a host atom, Å": 0.16, "strain energy of the fixed cell, eV": 0.11, "atoms around the guest (x y z from it, Å)": "Ru -1.58 1.58 -1.59; Ru 1.58 1.58 -1.59; Ru -1.58 1.58 1.59; Ru -1.58 -1.58 1.59; Ru 1.58 1.58 1.59; Ru 1.58 -1.58 1.59; Ru 1.58 -1.58 -1.59; Ru -1.58 -1.58 -1.59; Al 0.00 0.00 2.93; Al 0.00 0.00 -2.93; Al -3.17 0.00 0.00; Al 3.17 0.00 0.00; Al 0.00 -3.17 0.00; Al 0.00 3.17 0.00", "each Wyckoff site's energy over the lowest, with the quicker settings, eV": [["2a", 0.0], ["4e", 0.19]]}}}, "compared": {"Ru-rich": {"lowest of these sites": {"r²SCAN": "Al site", "PBEsol": "Al site", "RPBE": "Al site", "optB86b-vdW": "Al site"}, "each route's highest saddle over the guest on its lowest site, eV": {"by Ru vacancies": {"r²SCAN": 7.46, "PBEsol": 7.04, "RPBE": 6.71, "optB86b-vdW": 6.91}, "by Al vacancies": {"r²SCAN": 3.0, "PBEsol": 2.97, "RPBE": 2.7, "optB86b-vdW": 2.82}}, "lowest of these routes": {"r²SCAN": "by Al vacancies", "PBEsol": "by Al vacancies", "RPBE": "by Al vacancies", "optB86b-vdW": "by Al vacancies"}}, "Al-rich": {"lowest of these sites": {"r²SCAN": "Ru site", "PBEsol": "Ru site", "RPBE": "Ru site", "optB86b-vdW": "Ru site"}, "each route's highest saddle over the guest on its lowest site, or in a pair with a vacancy where that lies lower, eV": {"by Ru vacancies": {"r²SCAN": 4.13, "PBEsol": 3.96, "RPBE": 3.76, "optB86b-vdW": 3.86}, "by Al vacancies": {"r²SCAN": 6.05, "PBEsol": 5.47, "RPBE": 5.36, "optB86b-vdW": 5.35}}, "such a pair's depth under the lowest site, with its vacancy paid for and with no clusters, eV": {"on Ru sites": {"r²SCAN": 1.05, "PBEsol": 0.84, "RPBE": 0.97, "optB86b-vdW": 0.94}}, "lowest of these routes": {"r²SCAN": "by Ru vacancies", "PBEsol": "by Ru vacancies", "RPBE": "by Ru vacancies", "optB86b-vdW": "by Ru vacancies"}}}, "notes_on_the_results": {"doubts": ["The route by Ru vacancies has doubts, which its own record lists."]}, "run_times": ["r²SCAN relaxation of the perfect supercell, in our DFT code (125 atoms): 48 s on 16 vCPUs (AMD EPYC).", "r²SCAN single points at the full cutoff, on the fine mesh with a search for lower electronic states, and on the coarse mesh, in our DFT code, 3 runs (125 atoms): 29 to 35 s each on one H100.", "single points in PBEsol, RPBE, optB86b-vdW, in our DFT code, 3 runs (125 atoms): 11 to 13 s each on one H100.", "relaxations of a reference crystal or molecule in each functional, in our DFT code, 8 runs (1 to 5 atoms): 5 to 53 s each on 8 vCPUs (AMD EPYC).", "a search for single sites' forms with the learned potential PET-MAD-S 1.6, which only proposes structures, 2 runs (125 atoms): 77 to 143 s each on 4 vCPUs (AMD EPYC).", "r²SCAN relaxations of one site, in our DFT code, 2 runs (125 atoms): 78 to 101 s each on 8 vCPUs (AMD EPYC 9755)."]}